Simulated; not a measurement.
{"kind": "a ferroelectric domain wall's energy and its barrier to moving", "material": "Zr₀.₇₅Hf₀.₂₅O₂ (ordered, with one Hf in each 12-atom cell)", "phase": "the polar orthorhombic phase (Pca2₁), with its long axis a, its polar and spacer layers of oxygen stacked along b, and its polar axis c. Its non-polar parent is taken as the cubic fluorite", "condition": "on its own relaxed lattice", "wall": "180° wall on (110), with the tetragonal pattern kept and the polar layers in register", "domains": "B is A under the operation (−a,b,−c) about a cation's site of the cubic fluorite. The tetragonal pattern is the oxygen columns' alternating shift along a.", "route": "As the wall moves, each oxygen stays within its own tetrahedron of cations.", "method": "Plane-wave PAW DFT at 0 K, with no applied field and no zero-point energy, in our DFT code, whose builds are named with the runs below. The main method is r²SCAN+rVV10, on whose forces the structures were relaxed. The periodic cell has 180 sites and two walls, and is 55 Å long. Its first two vectors are the single domain's, and its third was free. The two domains were joined at a plane and relaxed, from 1 start. The learned potential PET-MAD then relaxed 15 shaken or shifted copies of one wall, and found no other low form that passed our tests. The step is a climbing elastic band of 7 images, on which one wall moves by 3.64 Å to its next like place, everywhere at once. PET-MAD relaxed 4 starting paths, and DFT 1 of them, with steps that the potential proposed. For those starts and steps, a rough term for long-range electric fields was added to the potential. All that was done again in r²SCAN and PBEsol, each from its own relaxed crystal. The values in LDA and HSE06 are single points on the main method's structures, stretched to each one's own lattice, which tend to agree better than separate relaxations would. Our DFT code's energies are on a 4×3×1 k-mesh through Γ, where the relaxations had it shifted, at a cutoff of 540 eV (510 in HSE06). Its search for lower electronic states was on for each of those points, which were closed shells, without spin. A real wall moves far more easily, by small nuclei and with the help of heat.", "numerical_checks": "In a few early wurtzites and PbTiO₃, VASP's wall energies and barriers on the same structures lay within 3% of these. In 19 walls a search three times as wide changed no energy by over 0.1%, and lowered no barrier by over 3.4 mJ/m² (7%). In short cells of 17 wurtzites and PbTiO₃ the RPA's wall energies lay 3 to 14% over r²SCAN's, and its barriers within 9%. In AgI, CuI and CuBr its energies were 25 to 290% higher, and its barriers up to 41%. In nine fluorites its energies lay within 3%, but for the Pbca wall's, which were about 10 mJ/m² (35 to 71%) lower, and its barriers were up to 54% higher. In longer cells GaN's values moved by under 1%, and the energy and barrier of PbTiO₃'s 90° wall by 1.5 and 11%.", "series": ["Domain walls in Zr₀.₇₅Hf₀.₂₅O₂ (ordered, with one Hf in each 12-atom cell), on its own relaxed lattice, changing the wall", "The 180° wall on (110), with the tetragonal pattern kept and the polar layers in register, moving so that each oxygen stays within its own tetrahedron of cations, in crystals of the fluorite family on their own lattices, changing the crystal"], "lab_check": "No measured wall energy, barrier or binding energy was found for HfO₂ or ZrO₂, so these values are unchecked. Of the first twelve 180° walls calculated in Hf₀.₅Zr₀.₅O₂, the main method's lowest is the one that is locally Pbca, which is the one that has been imaged (PMC8814215). That is a weak test, since earlier calculations agree. A preprint's line scans find more La at two of HfO₂'s walls than in the domains (arXiv:2603.15041), and our mark, set beforehand, was that La paired with a vacancy binds by over 0.05 eV at more than half of the walls. It does so at four of the six that were calculated, one of them by only 0.07 eV, and the other two give no binding, since the vacancy hops. That too is weak, as it tests only a sign, and our rule for telling a hop was settled after those runs.", "doubts": ["Some of these results are doubtful; see the notes after them."], "wall_energy_mJ_per_m2": {"r²SCAN+rVV10": 314.2, "r²SCAN": 293.4, "PBEsol": 294.3, "LDA": 311.9, "HSE06": 280.6}, "barrier_to_one_step_mJ_per_m2": {"r²SCAN+rVV10": 52.9, "r²SCAN": 49.1, "PBEsol": 54.3, "LDA": 58.9, "HSE06": 49.8}, "agreement": "The methods agree on the sign of the wall's energy, and span 11% of the largest value. The methods agree on the sign of the barrier, and span 17% of the largest value.", "frame": "The wall lies in the xy plane, with the domain A above it and B below, and a step moves it upwards, so that B grows. From the non-polar parent, A's cations are shifted against its anions towards +x, and B's towards −x, and at a 90° wall both towards +z as well. A row is a line of atoms along x.", "in_r²SCAN+rVV10": {"single_domain": {"lattice_Å": {"a": 5.261, "b": 5.05, "c": 5.073}, "change_of_polarisation_as_the_wall_passes_by_Berry_phases_µC_per_cm2": 107.8}, "expansion_across_the_wall_pm": 1, "offset_of_A's_cation_lattice_from_B's_along_x_and_y_pm": [16, -9], "rows_across_the_wall": {"columns": "element, height above the wall (Å), shift along x (Å) from the middle of its four cations in the cubic parent", "rows": ["O -7.4 0.564", "O -7.4 0.010", "O -5.6 0.015", "O -5.6 0.527", "O -3.7 0.466", "O -3.7 -0.006", "O -1.9 0.021", "O -1.9 0.438", "O -0.1 0.008", "O -0.1 -0.006", "O 1.7 -0.016", "O 1.7 -0.446", "O 3.6 -0.419", "O 3.6 0.000", "O 5.4 -0.008", "O 5.4 -0.538", "O 7.2 -0.540", "O 7.2 -0.017"]}, "bonds_and_charges": {"about": "An ion's neighbours are the counter-ions within 1.27 times the mean of its three shortest bonds.", "in_a_domain": {"Zr": {"ions_by_number_of_neighbours": {"7": 3}, "shortest_mean_longest_bond_Å": [2.034, 2.16, 2.258], "least_and_most_Bader_charge": [2.69, 2.69]}, "O": {"least_and_most_Bader_charge": [-1.36, -1.34]}, "Hf": {"ions_by_number_of_neighbours": {"7": 1}, "shortest_mean_longest_bond_Å": [2.031, 2.144, 2.231], "least_and_most_Bader_charge": [2.73, 2.73]}}, "within_2.9_Å_of_the_wall": {"Zr": {"ions_by_number_of_neighbours": {"7": 4, "8": 1}, "shortest_mean_longest_bond_Å": [2.015, 2.178, 2.435], "least_and_most_Bader_charge": [2.68, 2.7]}, "O": {"least_and_most_Bader_charge": [-1.38, -1.31]}, "Hf": {"ions_by_number_of_neighbours": {"8": 1}, "shortest_mean_longest_bond_Å": [2.062, 2.211, 2.445], "least_and_most_Bader_charge": [2.74, 2.74]}}, "the_same_at_the_top_of_the_step": {"Hf": {"ions_by_number_of_neighbours": {"7": 1, "8": 1}, "shortest_mean_longest_bond_Å": [2.024, 2.196, 2.558], "least_and_most_Bader_charge": [2.74, 2.74]}, "Zr": {"ions_by_number_of_neighbours": {"7": 2, "8": 2}, "shortest_mean_longest_bond_Å": [2.029, 2.216, 2.634], "least_and_most_Bader_charge": [2.69, 2.7]}, "O": {"least_and_most_Bader_charge": [-1.37, -1.33]}}}, "step": {"wall's_area_in_the_cell_Å2": 37.0, "images'_energies_meV": [0, 24, 76, 114, 122, 95, 49, 16, 1], "share_of_the_step's_dipole_by_formal_charges": [0.0, 0.12, 0.26, 0.4, 0.51, 0.68, 0.8, 0.9, 1.0], "furthest_move": "O, by 0.97 Å", "field_that_would_tilt_every_image_below_the_start_to_first_order_MV_per_cm": 3.2}}, "in_r²SCAN": {"lattice_Å": {"a": 5.276, "b": 5.061, "c": 5.087}, "change_of_polarisation_as_the_wall_passes_by_Berry_phases_µC_per_cm2": 103.6}, "in_PBEsol": {"lattice_Å": {"a": 5.249, "b": 5.042, "c": 5.063}, "change_of_polarisation_as_the_wall_passes_by_Berry_phases_µC_per_cm2": 108.9}, "band_edges": {"about": "On the k-mesh, with the potentials lined up in the middles of the domains.", "r²SCAN+rVV10": {"gap_of_a_single_domain_eV": 4.48, "gap_of_the_cell_with_walls_eV": 4.394, "shifts_of_its_valence_and_conduction_edges_eV": [0.08, -0.01]}, "HSE06": {"gap_of_a_single_domain_eV": 5.6, "gap_of_the_cell_with_walls_eV": 5.51, "shifts_of_its_valence_and_conduction_edges_eV": [0.09, 0.0]}}, "structure_in_r²SCAN+rVV10": {"about": "The atoms within 5.5 Å of the plane where the domains were joined, in Å.", "cell": [[5.073, 0.0, 0.0], [0.0, 7.292, 0.0], [0.072, -1.582, 54.675]], "atoms": ["Zr 2.443 1.708 -5.303", "Zr 2.434 5.452 -5.424", "O 1.681 3.668 -4.804", "Hf -0.083 3.359 -3.651", "Zr -0.095 7.130 -3.811", "O 1.669 6.000 -3.510", "O 4.187 5.141 -4.211", "O 1.163 1.511 -3.627", "O 3.703 1.704 -3.412", "Zr 2.520 5.491 -1.731", "Zr 2.417 1.933 -1.765", "O 1.194 3.578 -1.995", "O 3.758 3.760 -1.788", "O 1.628 7.427 -1.307", "O 4.219 6.739 -1.995", "Hf 0.025 -0.047 -0.021", "Zr -0.108 3.679 0.015", "O 1.193 2.085 0.233", "O 3.814 1.550 -0.251", "O 1.215 5.302 -0.145", "O 3.760 5.648 0.147", "Zr 2.577 1.711 1.760", "Zr 2.466 5.439 1.743", "O 1.240 -0.113 1.754", "O 3.806 0.080 1.973", "O 0.784 4.177 2.003", "O 3.346 3.512 1.285", "Hf 0.036 3.794 3.821", "Zr 0.018 0.265 3.644", "O 0.861 5.771 4.185", "O 3.393 4.956 3.492", "O 1.298 1.940 3.411", "O 3.840 2.151 3.616", "Zr 2.592 5.476 5.420", "Zr 2.573 1.925 5.304", "O 3.316 -0.022 4.791"]}, "notes_on_the_results": {"doubts": ["In r²SCAN+rVV10: The cell's two walls aren't alike, so the energy rests on their mean, while the step is one's."]}, "run_times": ["r²SCAN+rVV10 relaxation of the unit cell in our DFT code, with starts or steps proposed by the learned potential PET-MAD, and its Berry phases (12 atoms): 59 s on 8 vCPUs (AMD EPYC).", "r²SCAN+rVV10 relaxations and elastic bands of a clean wall in our DFT code, with starts or steps proposed by the learned potential PET-MAD and a rough term for long-range fields (180 atoms): 4,261 s on 16 vCPUs (AMD EPYC).", "r²SCAN+rVV10 single points in our DFT code, with a search for lower electronic states (180 atoms): 853 s on 16 vCPUs (AMD EPYC).", "LDA relaxation of the unit cell in our DFT code, with starts or steps proposed by the learned potential PET-MAD, and its Berry phases (12 atoms): 176 s on 8 vCPUs (Intel Xeon).", "LDA single points in our DFT code, with a search for lower electronic states (180 atoms): 478 s on 16 vCPUs (Intel Xeon).", "HSE06 relaxation of the unit cell in our DFT code, with starts or steps proposed by the learned potential PET-MAD (12 atoms): 83 s on 8 vCPUs (Intel Xeon).", "HSE06 single points in our DFT code, with a search for lower electronic states (180 atoms): 12,221 s on 60 vCPUs (Intel Xeon).", "r²SCAN relaxation of the unit cell in our DFT code, with starts or steps proposed by the learned potential PET-MAD, and its Berry phases (12 atoms): 52 s on 8 vCPUs (AMD EPYC).", "r²SCAN relaxations and elastic bands of a clean wall in our DFT code, with starts or steps proposed by the learned potential PET-MAD and a rough term for long-range fields (180 atoms): 3,736 s on 16 vCPUs (Intel Xeon).", "r²SCAN single points in our DFT code, with a search for lower electronic states (180 atoms): 809 s on 16 vCPUs (AMD EPYC).", "PBEsol relaxation of the unit cell in our DFT code, with starts or steps proposed by the learned potential PET-MAD, and its Berry phases (12 atoms): 159 s on 8 vCPUs (Intel Xeon).", "PBEsol relaxations and elastic bands of a clean wall in our DFT code, with starts or steps proposed by the learned potential PET-MAD and a rough term for long-range fields (180 atoms): 6,017 s on 16 vCPUs (AMD EPYC).", "PBEsol elastic band in our DFT code, repeated with more images, with starts or steps proposed by the learned potential PET-MAD, 2 runs (180 atoms): 3,059 to 6,404 s each on 16 vCPUs (AMD EPYC, Intel Xeon).", "PBEsol single points in our DFT code, with a search for lower electronic states (180 atoms): 833 s on 16 vCPUs (Intel Xeon)."]}